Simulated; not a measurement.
{"formula": "Sc2ZrRh", "space_group": "P4/mmm", "property": "magnetic moments under pressure", "method": {"name": "r²SCAN, from cells of slightly less and more volume with the shape and atoms relaxed, at 0 K", "program": "dft", "known_error": "In our tests of r²SCAN on three strongly magnetic metals, the net moment's fall with pressure was within 12% of the measured one in two of them, but three times too small in YFe₂, and in 29 crystals whose d ln m/d ln V was 1 or more, another meta-GGA found no magnetic order in half, and typically differed by a factor of two in the rest."}, "caution": "The crystal's structure or ground state is in some doubt; see the notes after the results.", "structure": {"cell": {"a": 3.236, "c": 7.705}, "sites": [["Sc", "2g", 0, 0, 0.2955], ["Zr", "1c", 0.5, 0.5, 0], ["Rh", "1d", 0.5, 0.5, 0.5]], "relaxed_in": "r²SCAN", "starting_structure": "a calculated one from the Alexandria database"}, "values": {"log_moment_slope_with_log_volume": 0.1, "hydrostatic_bulk_modulus_GPa": 95.1}, "ground_state": {"method": "r²SCAN", "program": "dft", "energy_above_hull_meV_per_atom": 67, "magnetic_order": "antiferromagnetic"}, "notes_on_the_results": {"notes": ["With 2% less and more volume (steps of 0.02 in ln V), and the shape and atoms relaxed, in the same magnetic order, the pressure changes by +1.97 and −1.84 GPa, which is a bulk modulus of 95.1 GPa. Each 1% of volume changes a by 0.28% and c by 0.44%.", "The integral of the spin density's size, which is 0.25 μB per atom, changes by −0.42% when squeezed and by −0.02% when stretched, so d ln m/d ln V is 0.10.", "The remaining notes are on the crystal's structure and ground state.", "DFT often gives a metal weak moments that the real one lacks, so this one's may not be real."]}, "run_times": {"this_property": ["r²SCAN relaxation in a fixed cell, 5 runs (4 atoms, 2,700 k-points, spin-polarised): from 22 s to 71 s (both of those: 1 step) on 16 vCPUs (Intel Xeon), summing to 4.2 min."]}}